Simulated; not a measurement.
{"formula": "Na8GeP4", "space_group": "Fd-3m", "property": "relaxed structure and formation energy", "method": {"name": "r²SCAN", "program": "dft", "known_error": "On compounds other than oxides and halides in our tests, it missed measured formation enthalpies by 0.06 eV per atom and volumes by 1.6% on average. Its competing phases and elements may have used any of our builds. Put on one zero, their energies agreed within 0.13 meV per atom in nine of ten, but about one magnetic run in fifty ended in another state."}, "notes": ["A learned potential took the relaxation's first steps, and DFT finished it. No distortion of lower symmetry was looked for, except any that an order of spins or orbitals brings, so the crystal may be unstable against one.", "The hull is built from a list of measured and predicted phases of these elements, in the same method. Most of those were relaxed by a learned potential and then loosely by DFT, which in a few left the potential's cell as it was.", "A label such as Na1 counts that element's sites, in the structure's order.", "The formation energy is relative to bcc Na, diamond Ge and black P (measured enthalpies usually start from red P or else from white P, which lies higher).", "Our list of phases has no other structure of this formula, so none was compared."], "caution": "Some of these results are doubtful; see the notes after them.", "values": {"formation_energy_eV_per_atom": -0.494, "energy_above_hull_meV_per_atom": 0, "cohesive_energy_eV_per_atom": 2.5, "band_gap_eV": 0.66, "gap_is_direct": false, "least_direct_gap_eV": 0.68, "density_g_per_cm3": 2.11, "volume_Å3_per_atom": 23.01, "magnetic_order": "none", "dimensions_of_bonding": 3, "is_polar": false, "nearest_neighbours_Å": {"Ge–P": 2.41, "Na–Ge": 2.9, "Na–P": 2.96}, "neighbours": {"Na1": "2 Ge at 2.90 Å, 6 P at 3.09 Å and 6 Na at 3.10 Å [NaP₆ octahedron, angles 79 to 101°]", "Na2": "4 P (2 at 2.96 and 2 at 3.02 Å) and 2 Na at 3.10 Å [NaP₄, with angles of 81, 106 and 138°]", "Ge": "4 P at 2.41 Å and 4 Na at 2.90 Å [GeP₄ tetrahedron]", "P": "1 Ge at 2.41 Å and 9 Na (3 at 2.96, 3 at 3.02 and 3 at 3.09 Å)"}, "lowest_mixture_of_other_formulas": [{"formula": "Na5GeP3", "space_group": "P2_1/c", "share_of_atoms": 0.692, "formation_energy_eV_per_atom": -0.487, "structure_is_from": "the Materials Project"}, {"formula": "Na3P", "space_group": "P6_3/mmc", "share_of_atoms": 0.308, "formation_energy_eV_per_atom": -0.469, "structure_is_from": "the Materials Project"}], "energy_above_that_mixture_meV_per_atom": -13}, "structure": {"origin_choice": 2, "cell": {"a": 13.375}, "sites": [["Na", "16c", 0, 0, 0], ["Na", "48f", 0.4, 0.125, 0.125], ["Ge", "8a", 0.125, 0.125, 0.125], ["P", "32e", 0.2288, 0.2288, 0.2288]], "relaxed_in": "r²SCAN", "before_relaxation": {"source": "a guess, made by putting other elements into another crystal's structure, and relaxing or resizing it with learned potentials", "space_group": "Fd-3m", "origin_choice": 2, "cell": {"a": 13.396}, "sites": [["Na", "16c", 0, 0, 0], ["Na", "48f", 0.3988, 0.125, 0.125], ["Ge", "8a", 0.125, 0.125, 0.125], ["P", "32e", 0.2288, 0.2288, 0.2288]]}}, "notes_on_the_results": {"notes": ["With a gap as narrow as this crystal's, r²SCAN can put the wrong valley lowest, as it does in Ge.", "Through its 6 P, Na1 shares faces with 6 Na and 2 Ge, edges with 6 Na, and corners with 18 Na (Na–P–Na 129 to 147°). Through its 4 P, Na2 shares faces with 2 Na, edges with 4 Na and 1 Ge, and corners with 18 Na (Na–P–Na 92 to 152°) and 2 Ge. Through its 4 P, Ge shares faces with 4 Na, edges with 6 Na, and corners with 12 Na.", "The relaxed crystal is itself among the listed phases, one built by analogy with a form of Na₈SnSb₄.", "No moments survive from a start with parallel spins.", "The band gap is indirect, from a point near k = (0.28, 0.28, 0.06) to Γ. At their nearest, the two edges' k-points lie 0.19 Å⁻¹ apart. The least direct gap lies at Γ. Here k is in the reciprocal axes of the conventional cell.", "At its size, the gap in r²SCAN is typically 20 to 40% too narrow, by our tests, and can be under half the real one."]}, "run_times": {"relaxation_and_ground_state": ["The learned potential PET-MAD, first guess at the structure, which DFT may not use (26 atoms): 6 s on 4 vCPUs (AMD EPYC).", "r²SCAN single point, 2 runs (26 atoms): 15 s (4×4×4 k-mesh) and 23 s (16 k-points, spin-polarised) on 4 vCPUs (Intel Xeon).", "r²SCAN relaxation (26 atoms, 3×3×3 k-mesh, 4 steps): 10 s on 16 vCPUs (Intel Xeon).", "r²SCAN single point with band energies, 2 runs (26 atoms, 4×4×4 k-mesh): 7 s (bands at 21 k-points) and 9 s (bands at 9 k-points) on 16 vCPUs (Intel Xeon).", "Together these used 9.9 vCPU-minutes."]}}